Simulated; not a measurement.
{"capacitor": "A film of polar (Pca2₁) ZrO₂ (111), 6 cation planes thick, at the polar bulk's lattice, between Si-ended NiSi₂(111) electrodes", "model": "It's a periodic stack at 0 K, which starts as one domain with abrupt, coherent interfaces, though the search may move their outermost anions. One slab of the electrode joins the film's top to the next image's bottom, which shorts the capacitor. The cell's area is 45.7 Å², each plane has 4 of the film's cations, and the electrodes are strained onto it. Unless a change is named, the film starts stoichiometric, with each face ending in a whole plane of O, one for each outermost cation. Its polar axis is at about 55° to its normal. Polarisation is counted from the cubic fluorite's, with every O kept between its two planes of cations.", "method": "Plane-wave PAW DFT in VASP 6.6.1 at 520 eV, with 4 irreducible k-points, Gaussian smearing of 0.15 eV and no spin. For each face the learned potential PET-MAD proposed structures, from a basin-hopping search of the registry and the outermost atoms' places, at one orientation of the electrode. Where it found several low ones, they were ranked by three DFT steps each, in a film of 4 cation planes whose middle was held as in the bulk. The whole stack's atoms and its third cell vector were then relaxed in r²SCAN+rVV10, with PET-MAD proposing the steps. Every other method is a single point on that structure. A barrier is the distance from the Fermi level to the film's band edge, extrapolated to its outermost cations along the straight line of the electrostatic potential at its middle's atoms, whose slope is the field. In a polar (001) fluorite that line is fitted with a tail from each face, which falls to 31% a plane, so its field is the one that the middle would have without the faces' distortions. r²SCAN+rVV10's edges are those of a crystal that repeats the film's middle, on a Γ-centred mesh and without spin–orbit coupling. Each other method's edges are those, moved by its difference from r²SCAN+rVV10 in the bulk. r²SCAN+rVV10, PBEsol, LDA and RPBE, whose gaps are too small, are each self-consistent in the whole stack. The values with HSE06's edges keep r²SCAN+rVV10's potential and Fermi level in the stack. The polarisation is the Berry phase of the crystal that repeats the middle, and the displacement field adds the electrons' response to the film's field, by PBEsol's optical permittivity. A layer's offset is null where it lacks a fifth or more of the bulk's anions. A contact is a pair within 1.2 times the sum of its covalent radii, and isn't a bond where anions lie between two metals.", "known_errors": "These ideal interfaces miss our marks against measured ones, which are rough, oxidised and full of defects. Our 52 barriers with HSE06's edges are a mean of 0.6 eV (28%) off, counting three that we couldn't calculate as wholly wrong, and their changes between electrodes 0.47 eV (94%), with 71% of signs right. In GaN the Fermi level always came out too near the valence band, by up to 1.2 eV. In our own tests, HSE06 in the whole stack differed from its edges alone by a mean of 0.15 eV, and by up to 0.7 (25%). An electrode twice as thick moved two stacks' barriers by up to 0.07 eV (3%), and Quantum ESPRESSO matched VASP's PBEsol barriers to a mean of 0.01 eV (under 1%). The barriers' changes on switching also miss our mark. Eight are a mean of 0.7 eV (130%) from measured ones, which is worse than guessing no change. SrRuO₃'s screening length on BaTiO₃ is 2.1 and 3.4 times two measured ones. An electrode twice as thick moved two stacks' changes by 0.05 eV (14 and 10%). Faces of nearly the same energy can have very different barriers, and the search can miss a lower one. Between HfO₂, Hf₀.₅Zr₀.₅O₂ and ZrO₂ on one electrode, beyond the usual shift between those films, 30% of the barriers differed by over 0.25 eV (14% of their mean), and the worst by 2.5 eV, which can reverse the change on switching. So such a difference may come from the face that was found, and not from the film or electrode.", "numerical_checks": "The relaxation took 4 DFT points, and left a largest force of 0.026 eV/Å. A single point with spin ended with no moment over 0.05 µB. A finer k-mesh moves PBEsol's barriers by up to 0.044 eV (1.2% of its gap), and the voltage across the film from 0.353 to 0.319 V (by 10%).", "doubts": ["The electrode is strained by up to 5.6%."], "the_film's_bulk": {"lattice": "stress-free", "atoms_in_its_cell": 12, "that_cell's_r²SCAN+rVV10_edges_A": [5.269, 5.059, 5.081], "angles_deg": [90.0, 90.0, 90.0], "gaps_eV": {"r²SCAN+rVV10": 4.39, "PBEsol": 3.83, "LDA": 3.79, "RPBE": 3.93, "TASK": 5.1, "HSE06": 5.53}, "the_polar_phase's_r²SCAN+rVV10_polarisation_across_the_film_uC_per_cm2": 31.7, "its_PBEsol_optical_permittivity": 5.53}, "the_electrodes": {"crystal": "fluorite-type NiSi₂", "face": "Si-ended NiSi₂(111)", "r²SCAN+rVV10_bulk_a_b_c_A": [5.373, 5.373, 5.373], "principal_strains_to_fit_the_film_percent": [-3.1, -5.6], "atomic_planes": 9, "atoms_in_its_first_plane": {"Si": 4}}, "on_switching": {"about": "The downward state is the upward one inverted. Each polarity has its own lowest interfaces, so these include any change in their bonding or registry, which a real electrode may not follow. The effective screening length is ε₀ times the barrier's change over the displacement field's, and is negative where that bonding outweighs the imperfect screening.", "either_electrode": {"electron_barrier_with_the_polarisation_pointing_away_less_towards_it_eV": {"r²SCAN+rVV10": -0.4, "PBEsol": -0.35, "LDA": -0.35, "RPBE": -0.36, "the_methods_agree_in_sign": "yes", "PBEsol_on_a_finer_k-mesh": -0.32}, "r²SCAN+rVV10_effective_screening_length_A": -0.047}}, "polarised_upwards": {"outcome": "It stays polar, with 117% of the bulk's polarisation across its middle.", "between_the_outermost_cation_planes_A": 14.82, "barriers_at_the_bottom_and_top_eV": {"HSE06's edges on r²SCAN+rVV10's line-up": {"for_electrons": [1.27, 1.67], "for_holes": [4.27, 3.87]}, "r²SCAN+rVV10": {"for_electrons": [0.86, 1.26], "for_holes": [3.55, 3.14]}, "PBEsol": {"for_electrons": [0.67, 1.02], "for_holes": [3.17, 2.82]}, "LDA": {"for_electrons": [0.62, 0.97], "for_holes": [3.18, 2.83]}, "RPBE": {"for_electrons": [0.72, 1.09], "for_holes": [3.22, 2.86]}, "PBEsol_on_a_finer_k-mesh": {"for_electrons": [0.66, 0.98], "for_holes": [3.18, 2.86]}}, "upward_field_in_the_film_MV_per_cm": {"r²SCAN+rVV10": 2.7, "PBEsol": 2.4, "LDA": 2.4, "RPBE": 2.5}, "r²SCAN+rVV10_in_the_middle": {"upward_polarisation_of_its_structure_at_no_field_uC_per_cm2": 37.1, "upward_displacement_field_uC_per_cm2": 38.5, "strain_across_the_film_percent": 0.0}, "r²SCAN+rVV10_cation_planes_from_the_bottom": {"height_A": [0.0, 2.97, 5.93, 8.9, 11.86, 14.82], "cations'_offset_above_their_layer's_anions_A": [0.16, 0.2, 0.19, 0.19, 0.19, 0.23], "that_offset_in_the_bulk_A": [0.17, 0.17, 0.17, 0.17, 0.17, 0.17], "states_at_the_Fermi_level_per_eV_and_cation": [0.054, 0.0044, 0.00029, 0.00022, 0.0041, 0.06], "nearest_phase_of_each_layer": ["polar upwards, but distorted", "polar upwards", "polar upwards", "polar upwards", "polar upwards", "polar upwards, but distorted"], "cations'_mean_Bader_charge_e": [2.6, 2.68, 2.68, 2.68, 2.68, 2.51]}, "r²SCAN+rVV10_interfaces": {"bottom": {"outermost_cations_to_the_electrode's_first_plane_A": 2.61, "that_plane's_buckling_A": 0.25, "outermost_non-metals'_heights_beyond_those_cations_A": {"O": [0.43, 0.46, 0.99, 1.2]}, "contacts_from_the_film_to_the_electrode": [{"pair": "O–Si", "per_nm2": 6.6, "shortest_and_mean_A": [1.69, 1.73]}, {"pair": "Zr–Si", "per_nm2": 19.7, "shortest_and_mean_A": [3.14, 3.29]}, {"pair": "Zr–Ni", "per_nm2": 6.6, "shortest_and_mean_A": [3.16, 3.33]}], "the_film_is_reconstructed_here": "Its atoms under the outermost cations lie up to 0.6 Å from the bulk's sites.", "Bader_charge_of_the_electrode's_nearer_half_e_per_nm2": 3.04, "outermost_non-metals'_mean_Bader_charges_e": {"O": -1.4}, "search": "PET-MAD relaxed 192 structures, and DFT tried 4. In J/m² over the chosen one they had 0.00, 0.24, 0.20, 0.24 in r²SCAN+rVV10, roughly, and 0.00, 0.20, 0.22, 0.23 on PET-MAD."}, "top": {"outermost_cations_to_the_electrode's_first_plane_A": 2.47, "that_plane's_buckling_A": 0.09, "outermost_non-metals'_heights_beyond_those_cations_A": {"O": [-0.22, 0.35, 0.84, 0.98]}, "contacts_from_the_film_to_the_electrode": [{"pair": "O–Si", "per_nm2": 4.4, "shortest_and_mean_A": [1.69, 1.73]}, {"pair": "Zr–Si", "per_nm2": 19.7, "shortest_and_mean_A": [2.89, 3.16]}, {"pair": "Zr–Ni", "per_nm2": 6.6, "shortest_and_mean_A": [3.14, 3.28]}], "Bader_charge_of_the_electrode's_nearer_half_e_per_nm2": 0.58, "outermost_non-metals'_mean_Bader_charges_e": {"O": -1.42}, "search": "PET-MAD relaxed 192 structures, and DFT tried 4. In J/m² over the chosen one they had 0.00, 0.17, 0.11, 0.13 in r²SCAN+rVV10, roughly, and 0.00, 0.12, 0.16, 0.23 on PET-MAD."}}, "r²SCAN+rVV10_structure": {"formula": "O48Zr24Si24Ni12", "cell_A": [[-3.504, 6.256, 0.0], [-7.305, 0.0, 0.0], [0.867, 1.931, 27.917]], "only_these_atoms_are_printed": "those from 0.7 Å inside the outermost cations' planes to 3.7 Å outside", "atoms_x_y_z_A": "Ni -1.96 3.00 -3.67; Ni -7.27 6.17 -3.53; Ni -3.62 6.11 -3.34; Ni -5.66 3.07 -3.28; Si -9.04 5.02 -2.73; Si -3.74 1.99 -2.67; Si -7.58 1.98 -2.59; Si -5.53 5.19 -2.48; O -8.37 4.76 -1.20; O -8.17 1.80 -0.99; O -5.67 5.36 -0.70; O -3.48 4.23 -0.46; O -5.62 1.17 -0.43; Zr -10.77 6.24 -0.20; Zr -5.18 3.14 -0.05; Zr -3.94 0.03 0.03; Zr -9.05 3.30 0.21; O -3.39 1.96 0.58; O -8.61 3.43 14.60; Zr -6.76 4.31 14.66; Zr -3.15 4.28 14.71; Zr -0.96 1.25 14.87; Zr -4.99 1.33 15.04; O -10.14 6.25 15.17; O -2.96 1.74 15.66; O -4.94 3.76 15.80; Si -8.34 4.99 17.26; Si -6.74 1.83 17.28; Si -4.80 4.70 17.29; Si -2.98 1.79 17.35; Ni -1.21 0.61 18.01; Ni -4.86 0.85 18.14; Ni -2.88 3.90 18.17; Ni -6.65 3.86 18.25"}}, "run_times": ["r²SCAN+rVV10 relaxation of the film's bulk crystal in VASP (12 atoms): 715 s on 32 vCPUs (AMD EPYC).", "r²SCAN+rVV10, PBEsol, LDA, RPBE, TASK band edges of the film's bulk crystal in VASP (12 atoms): 106 s on 32 vCPUs (AMD EPYC).", "HSE06 band edges of the film's bulk crystal in VASP (12 atoms): 2,530 s on 32 vCPUs (AMD EPYC).", "r²SCAN+rVV10 Berry phases and PBEsol optical permittivity of the film's bulk crystal in VASP (12 atoms): 964 s on 32 vCPUs (AMD EPYC).", "r²SCAN+rVV10 relaxation of an electrode's bulk crystal in VASP (12 atoms): 1,356 s on 16 vCPUs (AMD EPYC).", "search for an interface's structure with the learned potential PET-MAD, 2 runs (72 atoms): 336 to 419 s each on 32 vCPUs (AMD EPYC, Intel Xeon).", "first relaxation of a capacitor with the learned potential PET-MAD, 8 runs (84 to 108 atoms): 11 to 17 s each on 8 vCPUs (AMD EPYC, Intel Xeon).", "r²SCAN+rVV10 relaxation of a capacitor in VASP, with steps from PET-MAD, 8 runs (84 to 108 atoms): 619 to 2,068 s each on 32 vCPUs (AMD EPYC, Intel Xeon).", "r²SCAN+rVV10 single point of a capacitor in VASP, with Bader charges by critic2 (108 atoms): 829 s on 32 vCPUs (AMD EPYC).", "PBEsol, LDA, RPBE single points of a capacitor in VASP (108 atoms): 591 s on 32 vCPUs (AMD EPYC).", "PBEsol single point of a capacitor in VASP (108 atoms): 661 s on 32 vCPUs (AMD EPYC).", "r²SCAN+rVV10 single point of a capacitor with spin in VASP (108 atoms): 1,136 s on 32 vCPUs (AMD EPYC).", "single points of a capacitor in VASP, with no result: 1,044 s on 32 vCPUs (AMD EPYC).", "r²SCAN+rVV10 band edges and Berry phase of a crystal that repeats the film's middle in VASP (12 atoms): 109 s on 32 vCPUs (AMD EPYC)."]}